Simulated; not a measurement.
{"subject": "Segregation of Cl in place of Ti to the coincidence interface of C54 TiSi2(001) with two sheets of graphene", "series": ["Guests in place of Ti at the coincidence interface of C54 TiSi2(001) with two sheets of graphene, in which the guest changes", "Cl in place of Ti at the interfaces of TiSi2 (C54), in which the other material or the faces that meet changes"], "method": "Plane-wave PAW r²SCAN+rVV10, at a cutoff of 390 eV, with no spin–orbit coupling, zero-point energy or entropy. The periodic cell has 111 sites and one guest for every 0.59 nm² of the interface, 8.2 Å from its images. Its size is fixed, and its second interface, whose atoms are held, is 16.0 Å away across the TiSi2. The learned potential PET-MAD proposed forms at the interface from 52 starts. r²SCAN+rVV10 relaxed 4 of those forms, mostly the likeliest to be lowest. The perfect crystal, in a cell of 96 sites, was searched likewise. Throughout, the perfect crystal included, the guest replaces one Ti atom. It may prefer another sort of site, which isn't compared here. A guest beside a vacancy wasn't tried, and a large one may lie lower there. Nor was it tried on the sites of the C or inside that, where it may lie lower. Relaxations ran to 0.015 eV/Å, looser than the program's default, on 6 k-points with a Gaussian smearing of 0.25 eV. Each energy is a single point on 41 k-points, at a smearing of 0.15 eV, with a search for lower electronic states, extrapolated to no smearing. In those the program solves a few k-points and interpolates to the rest, which isn't its default, and the search's trials take a coarser mesh. The other cells' meshes are about as dense. The other methods are such single points on r²SCAN+rVV10's lowest structures, scaled to their own volume of TiSi2: rev-vdW-DF2 (390 eV, lengths × 1.0059) and RPBE+D4 (390 eV, lengths × 0.9936). Neighbours are an element's atoms up to 1.25 times as far as its nearest. A segregation energy is a form's energy less that of the guest's lowest form in the perfect crystal, so a negative one means that the interface binds it. Whether the guest would dissolve or precipitate isn't tested.", "known_errors": "In our tests on 6 cases at interfaces, twice the area moved the lowest segregation energy by 0.04 eV on average (8% of the mean size, and at most 0.11 eV), and the change in the work of separation by 0.07 eV on average (8% of the mean size, and at most 0.18 eV). Harder searches on other potentials found a form over 0.05 eV lower, in the bulk or at the interface, in none of 20 random cases, and on the faces in 4 of 20. None of those tests had a compound wire or SiO2. ", "lab_check": "Too few measurements could be compared to pass or fail our segregation energies at interfaces. Against the only one, a loosely measured enthalpy at Al's interface with Al₂O₃, r²SCAN bound the guest too weakly, by 57% of the measured size.", "clean_interface": {"method": "r²SCAN+rVV10", "surface_cells_of_wire_and_partner": [1, 4], "angle_between_their_shortest_lattice_vectors_deg": 0.1, "wire_strain_percent": 0, "partner_principal_strains_percent": [-2.8, -3.4], "wire_thickness_A": 16.0, "partner_thickness_A": 6.6, "wire_atoms_in_a_full_layer": 9, "wire_atoms_added_at_the_interface": 0, "wires_outer_layers": [{"atoms": 1, "spacing_from_the_partners_first_layer_A": 2.15}, {"atoms": 8, "spacing_from_the_partners_first_layer_A": 3.26}], "pairs_across_the_interface": {"Si-C": {"shortest_A": 3.19}, "Ti-C": {"shortest_A": 2.44, "within_2.83_A": {"pairs_per_nm2": 10.2, "mean_A": 2.48}}}, "parted_face": "The faces keep the interface's own arrangement or number of atoms, so they aren't both perfect.", "work_of_adhesion_against_a_perfect_face_J_m2": 0.44, "work_of_parting_one_layer_within_the_wire_J_m2": 3.76, "found_by": "learned potentials' searches over translations and the number of the wire's formula units, with the lowest forms relaxed in r²SCAN+rVV10. The orientation and termination were chosen, and the interface was kept sharp.", "antisites": "The clean interface already has Si on a site of the crystal's Ti (2.0 Å from the plane). Sites here are named by their atoms in the clean cell. So a guest or vacancy in such an atom's place is really on the other sublattice, and its binding includes that antisite's removal, while the other element in its place restores the crystal's order."}, "in_the_perfect_crystal": [{"form": "in place of Ti", "r²SCAN+rVV10": {"site_without_the_guest": {"neighbours": "10 Si at a mean 2.66 Å and 4 Ti at a mean 3.19 Å", "Voronoi_volume_A3": 14.0}, "guest_off_that_site_A": 1.06, "guest_to_neighbours_A": {"Si": [2.23, 2.23], "Ti": [2.61, 2.61]}, "guest_Voronoi_volume_A3": 16.0, "largest_move_of_the_host_A": 0.53, "guest_Bader_charge_e": -0.97}}], "at_the_interface": [{"form": "off its site, 0.9 Å from the plane, with one Ti site left empty 1.5 Å away", "such_places_per_nm2": 1.7, "r²SCAN+rVV10": {"site_without_the_guest": {"neighbours": "6 C at a mean 2.48 Å, 4 Si at a mean 2.63 Å and 3 Ti at a mean 3.31 Å", "Voronoi_volume_A3": 14.8}, "guest_off_that_site_A": 1.52, "guest_to_neighbours_A": {"Ti": [2.47, 2.53], "C": [2.81, 3.05, 3.05, 3.1], "Si": [3.1, 3.21, 3.35, 3.45, 3.5, 3.51]}, "guest_Voronoi_volume_A3": 21.5, "largest_move_of_the_host_A": 2.26, "guest_Bader_charge_e": -0.74, "segregation_energy_eV": -4.94}}, {"form": "off its site, 0.6 Å from the plane, with one Ti site left empty 2.1 Å away", "such_places_per_nm2": 1.7, "r²SCAN+rVV10": {"site_without_the_guest": {"neighbours": "7 Si at a mean 2.59 Å, 6 C at a mean 3.51 Å and 3 Ti at a mean 3.24 Å", "Voronoi_volume_A3": 16.2}, "guest_off_that_site_A": 2.15, "guest_to_neighbours_A": {"Si": [2.08], "C": [2.7, 2.88, 2.88, 2.99, 3.19, 3.19, 3.31]}, "guest_Voronoi_volume_A3": 21.5, "largest_move_of_the_host_A": 0.51, "guest_Bader_charge_e": -0.82, "segregation_energy_eV": -4.23}}, {"form": "in place of Ti, 0.9 Å from the plane (the roomiest site)", "such_places_per_nm2": 1.7, "r²SCAN+rVV10": {"site_without_the_guest": {"neighbours": "7 Si at a mean 2.61 Å, 6 C at a mean 3.48 Å and 3 Ti at a mean 3.25 Å", "Voronoi_volume_A3": 16.3}, "guest_off_that_site_A": 1.42, "guest_to_neighbours_A": {"Si": [2.13]}, "guest_Voronoi_volume_A3": 21.2, "largest_move_of_the_host_A": 1.34, "guest_Bader_charge_e": -0.8, "segregation_energy_eV": -4.2}}], "lowest_form": {"segregation_energy_eV": {"r²SCAN+rVV10": -4.94, "rev-vdW-DF2": -4.48, "RPBE+D4": -5.26}, "agreement": "The methods agree on the sign. In r²SCAN+rVV10, rev-vdW-DF2 and RPBE+D4 the interface binds the guest. They span 0.78 eV, or 15% of the largest."}, "cohesion": {"method": "The cell is parted between its two materials by 13 Å of vacuum, with a dipole correction, and relaxed. The change in the work of separation is the guest's energy on the faces less that in its lowest form at the interface (Rice and Wang's measure), so a positive one strengthens it and a negative one embrittles it. This is ideal brittle parting, with no plasticity, and it matters only as far as the guest gathers there. r²SCAN+rVV10 relaxed 3 of the potential's forms on the faces. The two materials stay joined at the cell's second interface.", "lab_check": "This sort missed its lab check, of the sign of a guest's effect on adhesion. With the guest in the lowest form that counted on either face, r²SCAN (in some cases r²SCAN+rVV10) had the right sign in 12 of 13 cases where it lowers a measured adhesion, and in 6 of 11 where it raises one (3 of 11 before we found values on oxides' faces unsound, and stopped counting them). With the guest kept on the wire's face those were 9 of 13 and 9 of 11. Most of the measurements are loose, and a bare face can be far more reactive than a real one.", "doubts": ["Some of these results are doubtful; see the notes after them."], "with_the_guest_on_the_face_of_the_wire": {"form": "1.4 Å beyond the outermost plane of the face of TiSi2, with one Ti site left empty 2.3 Å away", "r²SCAN+rVV10": {"site_without_the_guest": {"neighbours": "6 Si at a mean 2.65 Å and 3 Ti at a mean 3.00 Å"}, "guest_off_that_site_A": 2.3, "guest_to_neighbours_A": {"Si": [2.24], "Ti": [2.5]}, "largest_move_of_the_host_A": 0.49, "guest_Bader_charge_e": -0.75, "change_in_work_function_eV": 0.09, "segregation_energy_eV": -6.42}, "change_in_work_of_separation_eV_per_guest": {"r²SCAN+rVV10": -1.48, "rev-vdW-DF2": -1.44, "RPBE+D4": -1.07}, "at_this_coverage": {"r²SCAN+rVV10": {"J_m2": -0.4, "percent_of_the_clean_work": -72.0}}, "agreement": "The methods agree on the sign. In r²SCAN+rVV10, rev-vdW-DF2 and RPBE+D4 it lowers the work of this parting, which may not be the easiest. They span 0.41 eV, or 28% of the largest."}, "with_the_guest_on_the_face_of_the_other_material": "No form there counted, so there's no value, though that parting may be the easier one.", "notes_on_the_results": {"doubts": ["A form on the faces that relaxed about 0.3 eV lower isn't counted, since in it the guest and another defect lie apart.", "So its faces are metastable, and the value of a guest that disturbs them is unsure by up to about 0.4 eV."]}}, "structure": {"about": "The lowest form at the interface, relaxed in r²SCAN+rVV10, in Å, from the guest outwards. The interface is normal to z.", "cell": [[7.103, 4.125, 0.0], [-7.145, 4.125, 0.0], [0.772, -0.391, 22.646]], "atoms": "Cl 0.00 0.00 0.00; Ti -0.67 -2.23 -0.82; Ti 1.57 1.80 -0.84; C -0.03 -0.02 2.80; C -0.04 1.36 2.73; C 1.16 -0.71 2.73; Si 2.80 -0.50 -1.24; C -1.21 -0.70 2.77; Si -0.71 -0.95 -2.98; Si 1.44 0.45 -2.99; Si -3.29 -0.74 -0.74; Si -2.82 1.75 -1.12; Si -0.64 3.36 -0.81; C 1.17 -2.08 2.60; C 1.14 2.04 2.66; Ti -0.80 1.83 -2.94; C -1.23 2.04 2.65; C 2.34 -0.02 2.71; C -2.40 -0.02 2.69; C -1.21 -2.08 2.69; C -0.02 -2.77 2.59; C -2.41 1.35 2.63; C 2.34 1.36 2.70; Ti 1.66 -2.30 -2.92; Si 4.14 1.16 -0.28; Si -3.19 0.33 -3.01; C 1.14 3.42 2.56; C 2.36 -2.77 2.54; C 3.53 -0.71 2.65; C -3.59 -0.71 2.65; Si -0.75 -3.68 -2.91; C 3.54 -2.08 2.59; C 3.52 2.05 2.72; Ti 3.95 1.79 -2.86; Si 0.43 1.18 -5.11; Si 4.19 -0.80 -3.14; Si 0.40 -1.64 -5.06; C -4.78 -0.02 2.55; C 4.72 -0.02 2.66; Ti -1.93 -0.25 -5.09; C 4.71 1.36 2.71; Si -5.60 0.32 -0.85; C 0.02 0.04 5.72; Ti 2.77 -0.23 -5.10; C 0.03 -1.33 5.73; C -1.17 0.73 5.73; C 1.20 0.73 5.75; Si -1.97 2.44 -5.13; Si -1.91 -2.97 -5.07; C -1.16 -2.02 5.76; C 1.21 -2.02 5.76; C -1.18 2.10 5.75; C -2.36 0.04 5.78; C 1.19 2.10 5.76; Si 2.76 2.48 -5.05; C 2.39 0.04 5.81; Si -5.52 -0.91 -2.93; C -2.35 -1.33 5.79; C 0.00 2.79 5.75; C 2.40 -1.33 5.81; C 5.91 -0.71 2.61; Si -4.31 1.17 -5.06; C -1.15 -3.40 5.78; C 1.22 -3.39 5.78; C -3.55 0.73 5.81; C 3.58 0.73 5.84; C 0.04 -4.08 5.76; C -3.53 -2.02 5.82; C 3.59 -2.02 5.82; Ti 0.42 -0.24 -7.19; C -4.73 0.04 5.81; C 4.77 0.04 5.83; C 7.09 -0.02 2.56; Si -1.94 1.12 -7.21; C -4.72 -1.33 5.81; Si 0.38 2.51 -7.19; Si -1.98 -1.65 -7.18; C 4.78 -1.33 5.81; Si 0.46 -2.98 -7.18; Si 2.82 1.16 -7.19; Si 2.77 -1.63 -7.19; Ti -4.32 -0.24 -7.18; Ti -6.71 -0.23 -5.06; Ti 5.16 -0.24 -7.20; Ti -1.19 -0.64 9.13; Si 1.29 0.71 9.16; Si -0.80 0.43 -9.29; Si 1.07 -1.96 9.17; Si 1.64 -0.92 -9.29; Si -1.31 2.15 9.17; Ti -0.76 -2.31 -9.29; Ti 1.59 1.82 -9.29; Ti 3.56 -0.64 9.12; Si -3.44 0.70 9.17; Si -3.10 -0.93 -9.28; Si -1.04 -3.43 9.17; Si -0.76 3.20 -9.29; Ti -3.16 1.82 -9.29; Si 3.42 2.16 9.17; Si 3.94 0.44 -9.29; Si -5.55 0.44 -9.28; Ti -5.93 -0.63 9.12; Ti -0.01 1.43 11.22; Si 0.02 -1.31 11.26; Si 2.36 0.04 11.25; Si -2.39 0.03 11.26; Ti -2.36 -2.70 11.21; Ti 2.39 -2.70 11.21; Si 0.01 -4.09 11.26; Si -4.73 -1.30 11.26; Si 4.77 -1.30 11.25"}, "run_times": ["r²SCAN+rVV10 stresses of the perfect crystal, for its lattice, in the DFT code (6 atoms): 131 s on 16 vCPUs (AMD EPYC).", "relaxations with the learned potential PET-MAD, which propose the guest's sites, 3 runs (96 to 111 atoms): 151 to 387 s each on 16 vCPUs (AMD EPYC).", "r²SCAN+rVV10 relaxation, 27 runs (96 to 111 atoms): 55 to 1,599 s each on 8 vCPUs (AMD EPYC, Intel Xeon).", "r²SCAN+rVV10 single point, with a search for lower electronic states, in the DFT code, 9 runs (96 to 111 atoms): 376 to 1,750 s each on 8 vCPUs (AMD EPYC, Intel Xeon).", "rev-vdW-DF2 stresses of the perfect crystal, for its lattice, in the DFT code (6 atoms): 64 s on 16 vCPUs (AMD EPYC).", "rev-vdW-DF2 single point, with a search for lower electronic states, in the DFT code, 7 runs (96 to 111 atoms): 195 to 550 s each on 8 vCPUs (AMD EPYC, Intel Xeon).", "RPBE+D4 stresses of the perfect crystal, for its lattice, in the DFT code (6 atoms): 67 s on 16 vCPUs (AMD EPYC).", "RPBE+D4 single point, with a search for lower electronic states, in the DFT code, 7 runs (96 to 111 atoms): 162 to 880 s each on 8 vCPUs (AMD EPYC, Intel Xeon)."]}